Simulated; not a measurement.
{"series": "O as an interstitial at the interfaces of CoSi (B20)", "what_changes": "the other material or the faces that meet", "about": "These values are gathered from the members' own records, and the series may have further members that aren't given here. A pair of members is compared in the methods that have both. The methods disagree on it if two put it in opposite orders, each by more than any stated margin, and it's otherwise too close to tell if one is within that margin. Signs are counted likewise. A percentage is null where the mean size is within the margin. Agreement between methods doesn't show that they're right.", "quantities": [{"quantity": "segregation energy, in eV: the guest's lowest form at the interface less its lowest in the bulk, so negative where it's bound", "methods_and_checks": [{"for": ["coincidence interface of B20 CoSi(001) with two sheets of graphene"], "about": "r²SCAN+rVV10 relaxations, from a learned potential's search, with the other methods as single points on those structures, scaled to their own lattices. They're at 0 K, with one guest in a small periodic cell. A guest is kept to its named sort of site, in the bulk too, though it may prefer another. In our tests on 6 cases at interfaces, twice the area moved the lowest segregation energy by 0.04 eV on average (8% of the mean size, and at most 0.11 eV), and the change in the work of separation by 0.07 eV on average (8% of the mean size, and at most 0.18 eV). Harder searches on other potentials found a form over 0.05 eV lower, in the bulk or at the interface, in none of 20 random cases, and on the faces in 4 of 20. None of those tests had a compound wire or SiO2. An added guest in a conducting compound has many forms. Too few measurements could be compared to pass or fail our segregation energies at interfaces. Against the only one, a loosely measured enthalpy at Al's interface with Al₂O₃, r²SCAN bound the guest too weakly, by 57% of the measured size."}, {"for": ["coincidence interface of B20 CoSi(001) with TiN(001)", "coincidence interface of B20 CoSi(001) with N-terminated TiN(111)", "coincidence interface of B20 CoSi(001) with Ru(0001)", "coincidence interface of B20 CoSi(001) with bcc Ta(110)", "coincidence interface of B20 CoSi(001) with Ti(0001)", "coincidence interface of B20 CoSi(001) with Ti-terminated TiN(111)", "coincidence interface of B20 CoSi(001) with Ta-terminated WC-type TaN(0001)", "coincidence interface of B20 CoSi(001) with O-terminated α-quartz SiO2(0001)"], "about": "r²SCAN relaxations, from a learned potential's search, with the other methods as single points on those structures, scaled to their own lattices. They're at 0 K, with one guest in a small periodic cell. A guest is kept to its named sort of site, in the bulk too, though it may prefer another. In our tests on 6 cases at interfaces, twice the area moved the lowest segregation energy by 0.04 eV on average (8% of the mean size, and at most 0.11 eV), and the change in the work of separation by 0.07 eV on average (8% of the mean size, and at most 0.18 eV). Harder searches on other potentials found a form over 0.05 eV lower, in the bulk or at the interface, in none of 20 random cases, and on the faces in 4 of 20. None of those tests had a compound wire or SiO2. An added guest in a conducting compound has many forms. Too few measurements could be compared to pass or fail our segregation energies at interfaces. Against the only one, a loosely measured enthalpy at Al's interface with Al₂O₃, r²SCAN bound the guest too weakly, by 57% of the measured size."}], "members": [{"member": "coincidence interface of B20 CoSi(001) with two sheets of graphene", "note": "r²SCAN gives CoSi moments here that are probably that functional's error, and which have moved its values at such interfaces by up to about 30%. So the other methods are the better guide. In r²SCAN+rVV10, in the perfect crystal, the final single point has forces of up to 0.46 eV/Å, so the form may lie somewhat lower. In r²SCAN+rVV10, at the interface, the final single point has forces of up to 0.36 eV/Å, so the form may lie somewhat lower. In r²SCAN+rVV10, at the interface, the cell without the guest is magnetic, which may be an artefact.", "r²SCAN+rVV10": -3.77, "rev-vdW-DF2": -3.44, "RPBE+D4": -4.04}, {"member": "coincidence interface of B20 CoSi(001) with TiN(001)", "note": "r²SCAN gives CoSi moments here that are probably that functional's error, and which have moved its values at such interfaces by up to about 30%. So the other methods are the better guide. In r²SCAN, in the perfect crystal, the final single point has forces of up to 0.46 eV/Å, so the form may lie somewhat lower. In r²SCAN, at the interface, the final single point has forces of up to 0.53 eV/Å, so the form may lie somewhat lower. In r²SCAN, at the interface, the cell without the guest is magnetic, which may be an artefact. In PBEsol, at the interface, there's no value. Another form or spin state lies over 0.05 eV below r²SCAN's lowest there, in that method.", "r²SCAN": -3.59, "RPBE": -3.33}, {"member": "coincidence interface of B20 CoSi(001) with N-terminated TiN(111)", "note": "r²SCAN gives CoSi moments here that are probably that functional's error, and which have moved its values at such interfaces by up to about 30%. So the other methods are the better guide. In r²SCAN, in the perfect crystal, the final single point has forces of up to 0.46 eV/Å, so the form may lie somewhat lower. In r²SCAN, at the interface, the final single point has forces of up to 0.45 eV/Å, so the form may lie somewhat lower. In r²SCAN and RPBE, at the interface, the cell without the guest is magnetic, which may be an artefact.", "r²SCAN": -3.32, "PBEsol": -2.96, "RPBE": -3.05}, {"member": "coincidence interface of B20 CoSi(001) with Ru(0001)", "note": "r²SCAN gives CoSi moments here that are probably that functional's error, and which have moved its values at such interfaces by up to about 30%. So the other methods are the better guide. In r²SCAN, in the perfect crystal, the final single point has forces of up to 0.46 eV/Å, so the form may lie somewhat lower. In r²SCAN, at the interface, the cell without the guest is magnetic, which may be an artefact.", "r²SCAN": -1.85, "PBEsol": -1.87, "RPBE": -1.8}, {"member": "coincidence interface of B20 CoSi(001) with bcc Ta(110)", "note": "r²SCAN gives CoSi moments here that are probably that functional's error, and which have moved its values at such interfaces by up to about 30%. So the other methods are the better guide. In r²SCAN, in the perfect crystal, the final single point has forces of up to 0.46 eV/Å, so the form may lie somewhat lower. In r²SCAN, at the interface, the cell without the guest is magnetic, which may be an artefact.", "r²SCAN": -5.15, "PBEsol": -5.18, "RPBE": -4.81}, {"member": "coincidence interface of B20 CoSi(001) with Ti(0001)", "note": "r²SCAN gives CoSi moments here that are probably that functional's error, and which have moved its values at such interfaces by up to about 30%. So the other methods are the better guide. In r²SCAN, in the perfect crystal, the final single point has forces of up to 0.46 eV/Å, so the form may lie somewhat lower. In r²SCAN, at the interface, the cell without the guest is magnetic, which may be an artefact.", "r²SCAN": -6.01, "PBEsol": -5.97, "RPBE": -5.7}, {"member": "coincidence interface of B20 CoSi(001) with Ti-terminated TiN(111)", "note": "r²SCAN gives CoSi moments here that are probably that functional's error, and which have moved its values at such interfaces by up to about 30%. So the other methods are the better guide. In r²SCAN, in the perfect crystal, the final single point has forces of up to 0.46 eV/Å, so the form may lie somewhat lower. In r²SCAN, at the interface, the final single point has forces of up to 0.26 eV/Å, so the form may lie somewhat lower. In r²SCAN, at the interface, the cell without the guest is magnetic, which may be an artefact.", "r²SCAN": -4.0, "PBEsol": -3.98, "RPBE": -3.76}, {"member": "coincidence interface of B20 CoSi(001) with Ta-terminated WC-type TaN(0001)", "note": "r²SCAN gives CoSi moments here that are probably that functional's error, and which have moved its values at such interfaces by up to about 30%. So the other methods are the better guide. In r²SCAN, in the perfect crystal, the final single point has forces of up to 0.46 eV/Å, so the form may lie somewhat lower. In r²SCAN, at the interface, the final single point has forces of up to 0.47 eV/Å, so the form may lie somewhat lower. In r²SCAN, at the interface, the cell without the guest is magnetic, which may be an artefact.", "r²SCAN": -3.69, "PBEsol": -3.76, "RPBE": -3.5}, {"member": "coincidence interface of B20 CoSi(001) with O-terminated α-quartz SiO2(0001)", "note": "r²SCAN gives CoSi moments here that are probably that functional's error, and which have moved its values at such interfaces by up to about 30%. So the other methods are the better guide. In r²SCAN, in the perfect crystal, the final single point has forces of up to 0.46 eV/Å, so the form may lie somewhat lower. In r²SCAN and PBEsol, at the interface, the cell without the guest is magnetic, which may be an artefact. In RPBE, at the interface, there's no value. Another form or spin state lies over 0.05 eV below r²SCAN's lowest there, in that method.", "r²SCAN": -4.63, "PBEsol": -4.25}], "agreement": {"margin": 0.05, "all methods": {"on_each_member's_sign": {"agree": 9, "disagree": 0}, "on_each_pair's_order": {"agree": 27, "disagree": 0}}, "RPBE against r²SCAN": {"on_each_member's_sign": {"agree": 7, "disagree": 0}, "on_each_pair's_order": {"agree": 21, "disagree": 0}, "mean_difference": 0.237, "mean_absolute_difference_as_percent_of_the_mean_size": 6.0, "mean_absolute_difference_in_changes_between_members_as_percent_of_their_mean_size": 6.9}, "PBEsol against r²SCAN": {"on_each_member's_sign": {"agree": 7, "disagree": 0}, "on_each_pair's_order": {"agree": 21, "disagree": 0}, "mean_difference": 0.0971, "mean_absolute_difference_as_percent_of_the_mean_size": 3.2, "mean_absolute_difference_in_changes_between_members_as_percent_of_their_mean_size": 12.8}}}, {"quantity": "change in the ideal work of separation, in eV for each guest, when the interface is parted into two free faces, with the guest on the face of the wire", "methods_and_checks": [{"for": ["coincidence interface of B20 CoSi(001) with two sheets of graphene"], "about": "r²SCAN+rVV10 relaxations, from a learned potential's search, with the other methods as single points on those structures, scaled to their own lattices. They're at 0 K, with one guest in a small periodic cell. A guest is kept to its named sort of site, in the bulk too, though it may prefer another. In our tests on 6 cases at interfaces, twice the area moved the lowest segregation energy by 0.04 eV on average (8% of the mean size, and at most 0.11 eV), and the change in the work of separation by 0.07 eV on average (8% of the mean size, and at most 0.18 eV). Harder searches on other potentials found a form over 0.05 eV lower, in the bulk or at the interface, in none of 20 random cases, and on the faces in 4 of 20. None of those tests had a compound wire or SiO2. An added guest in a conducting compound has many forms. This sort missed its lab check, of the sign of a guest's effect on adhesion. With the guest in the lowest form that counted on either face, r²SCAN (in some cases r²SCAN+rVV10) had the right sign in 12 of 13 cases where it lowers a measured adhesion, and in 6 of 11 where it raises one (3 of 11 before we found values on oxides' faces unsound, and stopped counting them). With the guest kept on the wire's face those were 9 of 13 and 9 of 11. Most of the measurements are loose, and a bare face can be far more reactive than a real one."}, {"for": ["coincidence interface of B20 CoSi(001) with TiN(001)", "coincidence interface of B20 CoSi(001) with N-terminated TiN(111)", "coincidence interface of B20 CoSi(001) with Ru(0001)", "coincidence interface of B20 CoSi(001) with bcc Ta(110)", "coincidence interface of B20 CoSi(001) with Ti(0001)", "coincidence interface of B20 CoSi(001) with Ti-terminated TiN(111)", "coincidence interface of B20 CoSi(001) with Ta-terminated WC-type TaN(0001)", "coincidence interface of B20 CoSi(001) with O-terminated α-quartz SiO2(0001)"], "about": "r²SCAN relaxations, from a learned potential's search, with the other methods as single points on those structures, scaled to their own lattices. They're at 0 K, with one guest in a small periodic cell. A guest is kept to its named sort of site, in the bulk too, though it may prefer another. In our tests on 6 cases at interfaces, twice the area moved the lowest segregation energy by 0.04 eV on average (8% of the mean size, and at most 0.11 eV), and the change in the work of separation by 0.07 eV on average (8% of the mean size, and at most 0.18 eV). Harder searches on other potentials found a form over 0.05 eV lower, in the bulk or at the interface, in none of 20 random cases, and on the faces in 4 of 20. None of those tests had a compound wire or SiO2. An added guest in a conducting compound has many forms. This sort missed its lab check, of the sign of a guest's effect on adhesion. With the guest in the lowest form that counted on either face, r²SCAN (in some cases r²SCAN+rVV10) had the right sign in 12 of 13 cases where it lowers a measured adhesion, and in 6 of 11 where it raises one (3 of 11 before we found values on oxides' faces unsound, and stopped counting them). With the guest kept on the wire's face those were 9 of 13 and 9 of 11. Most of the measurements are loose, and a bare face can be far more reactive than a real one."}], "members": [{"member": "coincidence interface of B20 CoSi(001) with two sheets of graphene", "note": "r²SCAN gives CoSi moments here that are probably that functional's error, and which have moved its values at such interfaces by up to about 30%. So the other methods are the better guide. In r²SCAN+rVV10, in the perfect crystal, the final single point has forces of up to 0.46 eV/Å, so the form may lie somewhat lower. In r²SCAN+rVV10, at the interface, the final single point has forces of up to 0.36 eV/Å, so the form may lie somewhat lower. In r²SCAN+rVV10, at the interface, the cell without the guest is magnetic, which may be an artefact. In r²SCAN+rVV10 and RPBE+D4, on the faces, the cell without the guest is magnetic, which may be an artefact.", "r²SCAN+rVV10": -0.29, "rev-vdW-DF2": -0.27, "RPBE+D4": -0.32}, {"member": "coincidence interface of B20 CoSi(001) with TiN(001)", "note": "r²SCAN gives CoSi moments here that are probably that functional's error, and which have moved its values at such interfaces by up to about 30%. So the other methods are the better guide. In r²SCAN, in the perfect crystal, the final single point has forces of up to 0.46 eV/Å, so the form may lie somewhat lower. In r²SCAN, at the interface, the final single point has forces of up to 0.53 eV/Å, so the form may lie somewhat lower. In r²SCAN, at the interface, the cell without the guest is magnetic, which may be an artefact. In PBEsol, at the interface, there's no value. Another form or spin state lies over 0.05 eV below r²SCAN's lowest there, in that method. In r²SCAN and RPBE, on the faces, the cell without the guest is magnetic, which may be an artefact.", "r²SCAN": -0.47, "RPBE": -0.63}, {"member": "coincidence interface of B20 CoSi(001) with N-terminated TiN(111)", "note": "r²SCAN gives CoSi moments here that are probably that functional's error, and which have moved its values at such interfaces by up to about 30%. So the other methods are the better guide. In r²SCAN, in the perfect crystal, the final single point has forces of up to 0.46 eV/Å, so the form may lie somewhat lower. In r²SCAN, at the interface, the final single point has forces of up to 0.45 eV/Å, so the form may lie somewhat lower. In r²SCAN and RPBE, at the interface, the cell without the guest is magnetic, which may be an artefact. In r²SCAN and RPBE, on the faces, the cell without the guest is magnetic, which may be an artefact.", "r²SCAN": -0.73, "PBEsol": -1.05, "RPBE": -0.9}, {"member": "coincidence interface of B20 CoSi(001) with Ru(0001)", "note": "r²SCAN gives CoSi moments here that are probably that functional's error, and which have moved its values at such interfaces by up to about 30%. So the other methods are the better guide. In r²SCAN, in the perfect crystal, the final single point has forces of up to 0.46 eV/Å, so the form may lie somewhat lower. In r²SCAN, at the interface, the cell without the guest is magnetic, which may be an artefact. In r²SCAN and RPBE, on the faces, the cell without the guest is magnetic, which may be an artefact. The clean CoSi parts more easily within itself, so this isn't where the joint would break, and its own atoms may also gain by staying on the other face.", "r²SCAN": -2.26, "PBEsol": -2.17, "RPBE": -2.18}, {"member": "coincidence interface of B20 CoSi(001) with bcc Ta(110)", "note": "r²SCAN gives CoSi moments here that are probably that functional's error, and which have moved its values at such interfaces by up to about 30%. So the other methods are the better guide. In r²SCAN, in the perfect crystal, the final single point has forces of up to 0.46 eV/Å, so the form may lie somewhat lower. In r²SCAN, at the interface, the cell without the guest is magnetic, which may be an artefact. In r²SCAN and RPBE, on the faces, the cell without the guest is magnetic, which may be an artefact. The clean CoSi parts more easily within itself, so this isn't where the joint would break, and its own atoms may also gain by staying on the other face.", "r²SCAN": 1.1, "PBEsol": 1.16, "RPBE": 0.85}, {"member": "coincidence interface of B20 CoSi(001) with Ti(0001)", "note": "r²SCAN gives CoSi moments here that are probably that functional's error, and which have moved its values at such interfaces by up to about 30%. So the other methods are the better guide. In r²SCAN, in the perfect crystal, the final single point has forces of up to 0.46 eV/Å, so the form may lie somewhat lower. In r²SCAN, at the interface, the cell without the guest is magnetic, which may be an artefact. In r²SCAN, PBEsol and RPBE, on the faces, the cell without the guest is magnetic, and the guest can change its moments. The clean CoSi parts more easily within itself, so this isn't where the joint would break, and its own atoms may also gain by staying on the other face.", "r²SCAN": 1.96, "PBEsol": 1.95, "RPBE": 1.74}, {"member": "coincidence interface of B20 CoSi(001) with Ti-terminated TiN(111)", "note": "r²SCAN gives CoSi moments here that are probably that functional's error, and which have moved its values at such interfaces by up to about 30%. So the other methods are the better guide. In r²SCAN, in the perfect crystal, the final single point has forces of up to 0.46 eV/Å, so the form may lie somewhat lower. In r²SCAN, at the interface, the final single point has forces of up to 0.26 eV/Å, so the form may lie somewhat lower. In r²SCAN, at the interface, the cell without the guest is magnetic, which may be an artefact. In r²SCAN, PBEsol and RPBE, on the faces, the cell without the guest is magnetic, and the guest can change its moments. The clean CoSi parts more easily within itself, so this isn't where the joint would break, and its own atoms may also gain by staying on the other face.", "r²SCAN": -0.05, "PBEsol": -0.04, "RPBE": -0.19}, {"member": "coincidence interface of B20 CoSi(001) with Ta-terminated WC-type TaN(0001)", "note": "r²SCAN gives CoSi moments here that are probably that functional's error, and which have moved its values at such interfaces by up to about 30%. So the other methods are the better guide. In r²SCAN, in the perfect crystal, the final single point has forces of up to 0.46 eV/Å, so the form may lie somewhat lower. In r²SCAN, at the interface, the final single point has forces of up to 0.47 eV/Å, so the form may lie somewhat lower. In r²SCAN, at the interface, the cell without the guest is magnetic, which may be an artefact. In r²SCAN and RPBE, on the faces, the cell without the guest is magnetic, which may be an artefact. The clean CoSi parts more easily within itself, so this isn't where the joint would break, and its own atoms may also gain by staying on the other face.", "r²SCAN": -0.42, "PBEsol": -0.22, "RPBE": -0.43}, {"member": "coincidence interface of B20 CoSi(001) with O-terminated α-quartz SiO2(0001)", "note": "r²SCAN gives CoSi moments here that are probably that functional's error, and which have moved its values at such interfaces by up to about 30%. So the other methods are the better guide. In r²SCAN, in the perfect crystal, the final single point has forces of up to 0.46 eV/Å, so the form may lie somewhat lower. In r²SCAN and PBEsol, at the interface, the cell without the guest is magnetic, which may be an artefact. In RPBE, at the interface, there's no value. Another form or spin state lies over 0.05 eV below r²SCAN's lowest there, in that method. In r²SCAN, PBEsol and RPBE, on the faces, the cell without the guest is magnetic, and the guest can change its moments. The clean CoSi parts more easily within itself, so this isn't where the joint would break, and its own atoms may also gain by staying on the other face. So its faces are metastable, and the value of a guest that disturbs them is unsure by up to about 1.7 eV. The bare oxygen-rich face is far more reactive than a real one, and the lowest way of pairing its oxygens wasn't searched for.", "r²SCAN": 0.01, "PBEsol": -0.14}], "agreement": {"margin": 0.05, "all methods": {"on_each_member's_sign": {"agree": 7, "disagree": 0, "too_close_to_tell": 2}, "on_each_pair's_order": {"agree": 25, "disagree": 1, "too_close_to_tell": 1}}, "RPBE against r²SCAN": {"on_each_member's_sign": {"agree": 6, "disagree": 0, "too_close_to_tell": 1}, "on_each_pair's_order": {"agree": 20, "disagree": 0, "too_close_to_tell": 1}, "mean_difference": -0.124, "mean_absolute_difference_as_percent_of_the_mean_size": 14.7, "mean_absolute_difference_in_changes_between_members_as_percent_of_their_mean_size": 8.6}, "PBEsol against r²SCAN": {"on_each_member's_sign": {"agree": 5, "disagree": 0, "too_close_to_tell": 2}, "on_each_pair's_order": {"agree": 20, "disagree": 1}, "mean_difference": -0.0171, "mean_absolute_difference_as_percent_of_the_mean_size": 12.9, "mean_absolute_difference_in_changes_between_members_as_percent_of_their_mean_size": 12.6}}}, {"quantity": "change in the ideal work of separation, in eV for each guest, when the interface is parted into two free faces, with the guest on the face of the other material", "methods_and_checks": [{"for": ["coincidence interface of B20 CoSi(001) with two sheets of graphene"], "about": "r²SCAN+rVV10 relaxations, from a learned potential's search, with the other methods as single points on those structures, scaled to their own lattices. They're at 0 K, with one guest in a small periodic cell. A guest is kept to its named sort of site, in the bulk too, though it may prefer another. In our tests on 6 cases at interfaces, twice the area moved the lowest segregation energy by 0.04 eV on average (8% of the mean size, and at most 0.11 eV), and the change in the work of separation by 0.07 eV on average (8% of the mean size, and at most 0.18 eV). Harder searches on other potentials found a form over 0.05 eV lower, in the bulk or at the interface, in none of 20 random cases, and on the faces in 4 of 20. None of those tests had a compound wire or SiO2. An added guest in a conducting compound has many forms. This sort missed its lab check, of the sign of a guest's effect on adhesion. With the guest in the lowest form that counted on either face, r²SCAN (in some cases r²SCAN+rVV10) had the right sign in 12 of 13 cases where it lowers a measured adhesion, and in 6 of 11 where it raises one (3 of 11 before we found values on oxides' faces unsound, and stopped counting them). With the guest kept on the wire's face those were 9 of 13 and 9 of 11. Most of the measurements are loose, and a bare face can be far more reactive than a real one."}, {"for": ["coincidence interface of B20 CoSi(001) with TiN(001)", "coincidence interface of B20 CoSi(001) with N-terminated TiN(111)", "coincidence interface of B20 CoSi(001) with Ru(0001)", "coincidence interface of B20 CoSi(001) with bcc Ta(110)", "coincidence interface of B20 CoSi(001) with Ti(0001)", "coincidence interface of B20 CoSi(001) with Ti-terminated TiN(111)", "coincidence interface of B20 CoSi(001) with Ta-terminated WC-type TaN(0001)"], "about": "r²SCAN relaxations, from a learned potential's search, with the other methods as single points on those structures, scaled to their own lattices. They're at 0 K, with one guest in a small periodic cell. A guest is kept to its named sort of site, in the bulk too, though it may prefer another. In our tests on 6 cases at interfaces, twice the area moved the lowest segregation energy by 0.04 eV on average (8% of the mean size, and at most 0.11 eV), and the change in the work of separation by 0.07 eV on average (8% of the mean size, and at most 0.18 eV). Harder searches on other potentials found a form over 0.05 eV lower, in the bulk or at the interface, in none of 20 random cases, and on the faces in 4 of 20. None of those tests had a compound wire or SiO2. An added guest in a conducting compound has many forms. This sort missed its lab check, of the sign of a guest's effect on adhesion. With the guest in the lowest form that counted on either face, r²SCAN (in some cases r²SCAN+rVV10) had the right sign in 12 of 13 cases where it lowers a measured adhesion, and in 6 of 11 where it raises one (3 of 11 before we found values on oxides' faces unsound, and stopped counting them). With the guest kept on the wire's face those were 9 of 13 and 9 of 11. Most of the measurements are loose, and a bare face can be far more reactive than a real one."}], "members": [{"member": "coincidence interface of B20 CoSi(001) with two sheets of graphene", "note": "r²SCAN gives CoSi moments here that are probably that functional's error, and which have moved its values at such interfaces by up to about 30%. So the other methods are the better guide. In r²SCAN+rVV10, in the perfect crystal, the final single point has forces of up to 0.46 eV/Å, so the form may lie somewhat lower. In r²SCAN+rVV10, at the interface, the final single point has forces of up to 0.36 eV/Å, so the form may lie somewhat lower. In r²SCAN+rVV10, at the interface, the cell without the guest is magnetic, which may be an artefact. In r²SCAN+rVV10 and RPBE+D4, on the faces, the cell without the guest is magnetic, which may be an artefact.", "r²SCAN+rVV10": 3.83, "rev-vdW-DF2": 3.56, "RPBE+D4": 3.57}, {"member": "coincidence interface of B20 CoSi(001) with TiN(001)", "note": "r²SCAN gives CoSi moments here that are probably that functional's error, and which have moved its values at such interfaces by up to about 30%. So the other methods are the better guide. In r²SCAN, in the perfect crystal, the final single point has forces of up to 0.46 eV/Å, so the form may lie somewhat lower. In r²SCAN, at the interface, the final single point has forces of up to 0.53 eV/Å, so the form may lie somewhat lower. In r²SCAN, at the interface, the cell without the guest is magnetic, which may be an artefact. In PBEsol, at the interface, there's no value. Another form or spin state lies over 0.05 eV below r²SCAN's lowest there, in that method. In r²SCAN and RPBE, on the faces, the cell without the guest is magnetic, which may be an artefact.", "r²SCAN": -0.96, "RPBE": -1.15}, {"member": "coincidence interface of B20 CoSi(001) with N-terminated TiN(111)", "note": "r²SCAN gives CoSi moments here that are probably that functional's error, and which have moved its values at such interfaces by up to about 30%. So the other methods are the better guide. In r²SCAN, in the perfect crystal, the final single point has forces of up to 0.46 eV/Å, so the form may lie somewhat lower. In r²SCAN, at the interface, the final single point has forces of up to 0.45 eV/Å, so the form may lie somewhat lower. In r²SCAN and RPBE, at the interface, the cell without the guest is magnetic, which may be an artefact. In r²SCAN and RPBE, on the faces, the cell without the guest is magnetic, which may be an artefact.", "r²SCAN": 1.38, "PBEsol": 1.57, "RPBE": 0.67}, {"member": "coincidence interface of B20 CoSi(001) with Ru(0001)", "note": "r²SCAN gives CoSi moments here that are probably that functional's error, and which have moved its values at such interfaces by up to about 30%. So the other methods are the better guide. In r²SCAN, in the perfect crystal, the final single point has forces of up to 0.46 eV/Å, so the form may lie somewhat lower. In r²SCAN, at the interface, the cell without the guest is magnetic, which may be an artefact. In r²SCAN and RPBE, on the faces, the cell without the guest is magnetic, which may be an artefact. The clean CoSi parts more easily within itself, so this isn't where the joint would break, and its own atoms may also gain by staying on the other face.", "r²SCAN": -2.36, "PBEsol": -2.49, "RPBE": -2.34}, {"member": "coincidence interface of B20 CoSi(001) with bcc Ta(110)", "note": "r²SCAN gives CoSi moments here that are probably that functional's error, and which have moved its values at such interfaces by up to about 30%. So the other methods are the better guide. In r²SCAN, in the perfect crystal, the final single point has forces of up to 0.46 eV/Å, so the form may lie somewhat lower. In r²SCAN, at the interface, the cell without the guest is magnetic, which may be an artefact. In r²SCAN and RPBE, on the faces, the cell without the guest is magnetic, which may be an artefact. The clean CoSi parts more easily within itself, so this isn't where the joint would break, and its own atoms may also gain by staying on the other face.", "r²SCAN": -1.23, "PBEsol": -1.03, "RPBE": -1.32}, {"member": "coincidence interface of B20 CoSi(001) with Ti(0001)", "note": "r²SCAN gives CoSi moments here that are probably that functional's error, and which have moved its values at such interfaces by up to about 30%. So the other methods are the better guide. In r²SCAN, in the perfect crystal, the final single point has forces of up to 0.46 eV/Å, so the form may lie somewhat lower. In r²SCAN, at the interface, the cell without the guest is magnetic, which may be an artefact. In r²SCAN, PBEsol and RPBE, on the faces, the cell without the guest is magnetic, and the guest can change its moments. The clean CoSi parts more easily within itself, so this isn't where the joint would break, and its own atoms may also gain by staying on the other face.", "r²SCAN": -1.16, "PBEsol": -1.24, "RPBE": -1.3}, {"member": "coincidence interface of B20 CoSi(001) with Ti-terminated TiN(111)", "note": "r²SCAN gives CoSi moments here that are probably that functional's error, and which have moved its values at such interfaces by up to about 30%. So the other methods are the better guide. In r²SCAN, in the perfect crystal, the final single point has forces of up to 0.46 eV/Å, so the form may lie somewhat lower. In r²SCAN, at the interface, the final single point has forces of up to 0.26 eV/Å, so the form may lie somewhat lower. In r²SCAN, at the interface, the cell without the guest is magnetic, which may be an artefact. In r²SCAN, PBEsol and RPBE, on the faces, the cell without the guest is magnetic, and the guest can change its moments. The clean CoSi parts more easily within itself, so this isn't where the joint would break, and its own atoms may also gain by staying on the other face.", "r²SCAN": -2.7, "PBEsol": -2.66, "RPBE": -2.71}, {"member": "coincidence interface of B20 CoSi(001) with Ta-terminated WC-type TaN(0001)", "note": "r²SCAN gives CoSi moments here that are probably that functional's error, and which have moved its values at such interfaces by up to about 30%. So the other methods are the better guide. In r²SCAN, in the perfect crystal, the final single point has forces of up to 0.46 eV/Å, so the form may lie somewhat lower. In r²SCAN, at the interface, the final single point has forces of up to 0.47 eV/Å, so the form may lie somewhat lower. In r²SCAN, at the interface, the cell without the guest is magnetic, which may be an artefact. In r²SCAN and RPBE, on the faces, the cell without the guest is magnetic, which may be an artefact. The clean CoSi parts more easily within itself, so this isn't where the joint would break, and its own atoms may also gain by staying on the other face.", "r²SCAN": -3.06, "PBEsol": -2.9, "RPBE": -3.0}], "agreement": {"margin": 0.05, "all methods": {"on_each_member's_sign": {"agree": 8, "disagree": 0}, "on_each_pair's_order": {"agree": 20, "disagree": 1}}, "RPBE against r²SCAN": {"on_each_member's_sign": {"agree": 7, "disagree": 0}, "on_each_pair's_order": {"agree": 20, "disagree": 0, "too_close_to_tell": 1}, "mean_difference": -0.151, "mean_absolute_difference_as_percent_of_the_mean_size": 9.5, "mean_absolute_difference_in_changes_between_members_as_percent_of_their_mean_size": 15.9}, "PBEsol against r²SCAN": {"on_each_member's_sign": {"agree": 6, "disagree": 0}, "on_each_pair's_order": {"agree": 14, "disagree": 1}, "mean_difference": 0.0633, "mean_absolute_difference_as_percent_of_the_mean_size": 6.7, "mean_absolute_difference_in_changes_between_members_as_percent_of_their_mean_size": 9.2}}}]}